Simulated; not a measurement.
{"formula": "Y4Sc2C3S3", "space_group": "C2/c", "property": "refractive index and optical absorption", "method": {"name": "r²SCAN by independent particles, moved to HSE06's gap, without excitons, local fields, phonons or spin–orbit coupling", "program": "dft", "known_error": "In our tests on 54 crystals with direct gaps over 1.2 eV, it missed the refractive index measured below the gap by 3% on average, while Abbe numbers were about a quarter too high, and absorption near the edge was often only half the measured."}, "notes": ["Coordinates of k are in the reciprocal axes of the conventional cell."], "caution": "The crystal's structure or ground state is in some doubt; see the notes after the results.", "structure": {"cell": {"a": 10.874, "b": 6.277, "c": 13.126, "beta": 105.95}, "sites": [["Y", "8f", 0.1188, 0.0842, 0.1061], ["Y", "8f", 0.215, 0.0822, 0.3939], ["Sc", "8f", 0.0496, 0.4181, 0.9029], ["C", "4c", 0.25, 0.25, 0], ["C", "8f", 0.079, 0.2631, 0.5], ["S", "4e", 0, 0.9007, 0.25], ["S", "8f", 0.159, 0.4242, 0.2503]], "relaxed_in": "r²SCAN", "starting_structure": "a calculated one from the Open Quantum Materials Database"}, "values": {"refractive_index_at_long_wavelengths": 3.3, "electronic_permittivity": 10.9, "refractive_index_at_589_nm": 3.33, "refractive_index_at_589_nm_by_polarisation": {"along a": 3.22, "along b": 3.23, "perpendicular to the ab plane": 3.61}, "birefringence_at_long_wavelengths": 0.349, "birefringence_at_589_nm": 0.383, "abbe_number": null, "onset_of_direct_absorption_at_1_per_μm_eV": 1.05, "onset_above_band_gap_eV": 0.42, "onset_of_direct_absorption_at_10_per_μm_eV": 1.28, "direct_absorption_at_589_nm_per_μm": 19, "efficiency_of_an_ideal_solar_cell_0.5_μm_thick_by_direct_absorption_percent": 14.9}, "ground_state": {"method": "r²SCAN", "program": "dft", "energy_above_hull_meV_per_atom": 51, "magnetic_order": "none"}, "notes_on_the_results": {"notes": ["Every transition is moved up by 0.42 eV, which makes the least direct gap 1.05 eV, as in HSE06. The band gap in HSE06 is 0.63 eV, and without phonons nothing is absorbed between the two.", "The transition across r²SCAN's least direct gap, at the zone-boundary point k = (1, 0, 0), is allowed: its Kane energy 2|p|²/m is 1.38 eV, as a mean over polarisations.", "Some polarisation reaches 1 per μm at 1.05 eV, and at 1.50 eV all of them do, a spread of 0.45 eV. The first polarisation lies along a and the last perpendicular to the ab plane, 90° apart.", "Up to 8 eV, the mean ε₂, smoothed, has peaks of 11 at 3.1 eV and 8.4 at 6.3 eV.", "Light of 589 nm lies above the direct gap, so the index there is the real part of a complex one, which we haven't tested and which can change fast with the wavelength. The mean index doesn't rise from 656 nm to 486, where it is 3.34 and 3.30, so it has no Abbe number.", "Sunlight (AM1.5G) offers 61.2 mA/cm² above the band gap of 0.63 eV, of which a film 500 nm thick on a mirror, with no reflection at its front, absorbs 45.5 by direct transitions. With only the radiative loss of a perfect absorber with that gap, a film's efficiency would be 14.9%. With so indirect a gap a real film also absorbs with a phonon's help, as silicon does, and could be far more efficient.", "The onsets share the error of HSE06's gap. In our tests on 27 semiconductors to which it gave under 1 eV, HSE06 missed the measured gap by 0.2 eV on average.", "The remaining notes are on the crystal's structure and ground state.", "In r²SCAN, a gap as narrow as this crystal's is often half the real one, or less."]}, "run_times": {"this_property": ["HSE06 single point with band energies (24 atoms, 50 k-points, bands at 4 k-points): 41 s on 32 vCPUs (AMD EPYC).", "r²SCAN single point with independent-particle optics, 2 runs (24 atoms, 72 k-points): 22 s (1 k-point for the optics, 93 empty bands) and 19 min (146 empty bands) on 16 vCPUs (AMD EPYC).", "Together these used 5.5 vCPU-hours."]}}